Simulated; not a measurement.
{"formula": "Zr2Ru5B2P", "space_group": "P4/mbm", "property": "relaxed structure and formation energy", "method": {"name": "r²SCAN", "program": "dft", "known_error": "On alloys and other crystals with few anions or none in our tests, it missed measured formation enthalpies by 0.05 eV per atom and volumes by 1.5% on average. Its competing phases and elements may have used any of our builds. Put on one zero, their energies agreed within 0.13 meV per atom in nine of ten, but about one magnetic run in fifty ended in another state."}, "notes": ["A learned potential took the relaxation's first steps, and DFT finished it. No distortion of lower symmetry was looked for, except any that an order of spins or orbitals brings, so the crystal may be unstable against one.", "The hull is built from a list of measured and predicted phases of these elements, in the same method. Most of those were relaxed by a learned potential and then loosely by DFT, which in a few left the potential's cell as it was.", "In our tests the cohesive energies of 22 transition metals missed by 0.4 eV per atom on average, and a compound carries its elements' errors in proportion.", "The states at the Fermi level are averaged over about 0.1 eV.", "A label such as Ru1 counts that element's sites, in the structure's order.", "Our list of phases has no other structure of this formula, so none was compared."], "structure": {"cell": {"a": 9.259, "c": 3.021}, "sites": [["Zr", "4g", 0.1753, 0.6753, 0], ["Ru", "2c", 0, 0.5, 0.5], ["Ru", "8j", 0.0679, 0.2091, 0.5], ["B", "4g", 0.3762, 0.8762, 0], ["P", "2a", 0, 0, 0]], "relaxed_in": "r²SCAN", "before_relaxation": {"source": "a guess, made by putting other elements into another crystal's structure, and relaxing or resizing it with learned potentials", "space_group": "P4/mbm", "cell": {"a": 9.236, "c": 3.051}, "sites": [["Zr", "4g", 0.1743, 0.6743, 0], ["Ru", "2c", 0, 0.5, 0.5], ["Ru", "8j", 0.0691, 0.2083, 0.5], ["B", "4g", 0.3757, 0.8757, 0], ["P", "2a", 0, 0, 0]]}}, "values": {"formation_energy_eV_per_atom": -0.741, "energy_above_hull_meV_per_atom": 0, "cohesive_energy_eV_per_atom": 6.6, "band_gap_eV": 0.0, "states_at_fermi_level_per_eV_per_atom": 0.35, "unenhanced_sommerfeld_coefficient_mJ_per_K2_per_mol_of_atoms": 0.81, "density_g_per_cm3": 9.5, "volume_Å3_per_atom": 12.95, "magnetic_order": "none", "dimensions_of_bonding": 3, "is_polar": false, "nearest_neighbours_Å": {"Ru–B": 2.22, "Ru–P": 2.53, "Zr–B": 2.63}, "neighbours": {"Zr": "3 B (1 at 2.63 and 2 at 2.81 Å), 10 Ru (2 at 2.75, 4 at 2.83 and 4 at 2.92 Å) and 2 Zr at 3.02 Å", "Ru1": "4 B at 2.22 Å, 4 Zr at 2.75 Å and 6 Ru (4 at 2.77 and 2 at 3.02 Å)", "Ru2": "2 B at 2.22 Å (86° apart), 2 P at 2.53 Å, 6 Ru at 2.77 to 3.02 Å and 4 Zr (2 at 2.83 and 2 at 2.92 Å)", "B": "6 Ru at 2.22 Å and 3 Zr (1 at 2.63 and 2 at 2.81 Å)", "P": "8 Ru at 2.53 Å [PRu₈ cube]"}, "lowest_mixture_of_other_formulas": [{"formula": "Zr2Ru5B4", "space_group": "Pbam", "share_of_atoms": 0.55, "formation_energy_eV_per_atom": -0.605, "structure_is_by_analogy": true}, {"formula": "ZrRuP", "space_group": "Pnma", "share_of_atoms": 0.3, "formation_energy_eV_per_atom": -1.219, "structure_is_from": "the Materials Project"}, {"formula": "Ru", "share_of_atoms": 0.15}], "energy_above_that_mixture_meV_per_atom": -42}, "notes_on_the_results": {"notes": ["The formation energy is relative to ω-Zr (lower in r²SCAN than its usual form), hcp Ru, α-rhombohedral B and black P (measured enthalpies usually start from red P or else from white P, which lies higher).", "The relaxed crystal is itself among the listed phases, one built by analogy with a form of Zr₂Ru₅SiB₂.", "No lower state came from starting with parallel spins."]}, "run_times": {"relaxation_and_ground_state": ["The learned potential PET-MAD, first guess at the structure, which DFT may not use (20 atoms): 13 s on 4 vCPUs (Intel Xeon).", "r²SCAN single point, 4 runs (20 atoms): from 15 s (126 k-points, light settings) to 26 s (126 k-points, spin-polarised, light settings) on 4 vCPUs (AMD EPYC), summing to 81 s.", "r²SCAN single point (20 atoms, 352 k-points): 8 s on 16 vCPUs (AMD EPYC).", "r²SCAN relaxation, 2 runs (20 atoms): 12 s (144 k-points, 5 steps) and 19 s (352 k-points, 4 steps) on 16 vCPUs (AMD EPYC).", "r²SCAN single point with band energies (20 atoms, 162 k-points, bands at 114 k-points): 14 s on 16 vCPUs (AMD EPYC).", "Together these used 20 vCPU-minutes."]}}